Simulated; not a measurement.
{"formula": "Ti12NiAl3", "space_group": "P4/mmm", "property": "Bader charges", "method": {"name": "r²SCAN, with Bader's analysis of the density", "program": "our DFT code", "known_error": "In our tests on over 100 crystals, our DFT code's and VASP's mean charges of an element differed by 0.01 e in the median, and by about 0.3 e at most, in perchlorates, where our DFT code's match a calculation with all the electrons."}, "notes": ["Sites are numbered by element in the order of the structure's list, and are given only where an element's atoms differ by 0.05 e or more.", "A Bader charge is not an oxidation state: in a salt it's usually smaller, and in an alloy it also counts how the atoms share the space.", "Our own script averages the atoms' charges, and gives any maximum of the density on a bond between two like atoms of a non-metal or metalloid to those atoms.", "Electrons between the atoms, as in an electride, count as an atom's unless the density has a maximum there."], "caution": "The crystal's structure or ground state is in some doubt; see the notes after the results.", "values": {"mean_charges_e": {"Ti": 0.51, "Ni": -2.01, "Al": -1.37}, "charges_of_unlike_sites_e": {"Ti1": 0.53, "Ti2": 0.43, "Ti3": 0.48, "Ti4": 0.6, "Ti5": 0.45}, "mean_basin_volumes_Å3": {"Ti": 14.3, "Ni": 21.7, "Al": 22.3}}, "structure": {"cell": {"a": 4.02, "c": 16.074}, "sites": [["Ti", "1a", 0, 0, 0], ["Ti", "1b", 0, 0, 0.5], ["Ti", "2g", 0, 0, 0.2437], ["Ti", "4i", 0, 0.5, 0.1189], ["Ti", "4i", 0, 0.5, 0.3736], ["Ni", "1c", 0.5, 0.5, 0], ["Al", "1d", 0.5, 0.5, 0.5], ["Al", "2h", 0.5, 0.5, 0.2446]], "relaxed_in": "r²SCAN", "starting_structure": "a calculated one from the Alexandria database"}, "ground_state": {"method": "r²SCAN", "program": "our DFT code", "energy_above_hull_meV_per_atom": 61, "magnetic_order": "antiferromagnetic"}, "notes_on_the_results": {"notes": ["The remaining notes are on the crystal's structure and ground state.", "DFT often gives a metal weak moments that the real one lacks, so this one's may not be real."]}, "run_times": {"this_property": ["Our DFT code, r²SCAN single point with Bader charges (32 atoms, 396 k-points, spin-polarised): 5.7 min on 16 vCPUs (Intel Xeon)."]}}